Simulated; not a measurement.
{"formula": "Nb6PdAu", "space_group": "Pm-3", "property": "orbital make-up of the electronic states", "method": {"name": "r²SCAN, with Löwdin's projections of the states", "program": "our DFT code", "known_error": "In our tests on 61 crystals, our DFT code and VASP agreed within 0.05 eV on a centre and 1 point on a share nine times in ten, but another choice of orbitals often changes a share by 10 to 60% of itself, and typically moves a centre by 0.1 eV, or by 0.3 for an early metal's d and 0.7 for a metal's p."}, "notes": ["Our DFT code projects the states on free atoms' orbitals, made orthogonal by Löwdin's method, and our own script averages over energy, so counts and shares are approximate.", "A shell's centre is the mean energy of the middle 80% of its filled states, over all its element's atoms, and its marks are the means around their 10% and 90% points. Its count includes its share of the bonds, so a formally empty shell has one too.", "Energies are from the Fermi level, and states are counted down to −12 eV, or −17 for Nb 4d. A shell may have gaps between its marks, so its centre is a mean and needn't be a level. Weight in a distant band can pull a mark far out, and the centre too.", "Densities of states are of both spins, and are converged to about 5%, except beside narrow peaks and in dips. Those at the Fermi level are averaged over about 0.1 eV, so beside a steep edge they take in its tail.", "The rest of the states lies in shells that aren't named, such as most elements' outer s, or in no orbital, as between the atoms. Most metals' empty p shells aren't projected on, so their neighbours' counts and shares take in part of that weight.", "These states are calculated without spin–orbit coupling, which would split Au 5d."], "structure": {"cell": {"a": 5.196}, "sites": [["Nb", "6f", 0.247, 0, 0.5], ["Pd", "1a", 0, 0, 0], ["Au", "1b", 0.5, 0.5, 0.5]], "relaxed_in": "r²SCAN", "starting_structure": "a calculated one, made by putting other elements into a structure from the Materials Project or the Crystallography Open Database and relaxing it with the learned potential PET-OMat"}, "values": {"filled_shells": {"Nb 4d": {"electrons_per_atom": 4.2, "centre_eV": -2.11, "lower_mark_eV": -4.9, "upper_mark_eV": -0.5}, "Pd 4d": {"electrons_per_atom": 9.0, "centre_eV": -4.03, "lower_mark_eV": -4.6, "upper_mark_eV": -2.0}, "Au 5d": {"electrons_per_atom": 9.4, "centre_eV": -5.79, "lower_mark_eV": -6.1, "upper_mark_eV": -4.0}}, "states_at_the_fermi_level_per_eV_per_atom": 1.39, "mean_states_per_eV_per_atom_in_ranges_from_the_fermi_level": {"−1.5 to 0 eV": 0.89, "−0.3 to 0 eV": 0.82, "0 to 0.3 eV": 1.51, "0 to 1.5 eV": 0.84}, "shares_at_the_fermi_level_percent": {"Nb 4d": 85, "Pd 4d": 5, "Au 5d": 2, "the rest": 7}, "states_at_the_fermi_level_per_eV_per_atom_of_its_element": {"Nb 4d": 1.59, "Pd 4d": 0.56, "Au 5d": 0.27}}, "ground_state": {"method": "r²SCAN", "program": "our DFT code", "energy_above_hull_meV_per_atom": 18, "magnetic_order": "none"}, "notes_on_the_results": {"notes": ["Within 1.5 eV of the Fermi level the density of states, per eV and atom and averaged over about 0.1 eV, is highest (1.57) at +0.10 eV. It stays above half of that from −0.13 to +0.78 eV. Within 1.5 eV of the Fermi level it is lowest (0.38) at +1.10 eV."]}, "run_times": {"this_property": ["Our DFT code, r²SCAN single point with density of states (8 atoms, 7×7×7 k-mesh, 13×13×13 k-mesh for the density of states): 14 s on 4 vCPUs (AMD EPYC)."]}}